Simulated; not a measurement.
{"formula": "CsPtO2", "space_group": "Cmcm", "property": "relaxed structure and formation energy", "method": {"name": "r²SCAN+rVV10", "program": "our DFT code"}, "notes": ["A learned potential took the relaxation's first steps, and DFT finished it. No distortion of lower symmetry was looked for, except any that an order of spins or orbitals brings, so the crystal may be unstable against one.", "The values with spin–orbit coupling rest on a further run, with no atom moved and the spins started along c. All the others leave it out. In our tests on six compounds, our DFT code and VASP differed by 0.01 eV per atom on average in the coupling's effect on the formation energy.", "The hull is built from a list of measured and predicted phases of these elements, in the same method. Most of those were relaxed by a learned potential and then loosely by DFT, which in a few left the potential's cell as it was.", "In our tests the cohesive energies of 22 transition metals missed by 0.4 eV per atom on average, and a compound carries its elements' errors in proportion.", "The formation energy is relative to bcc Cs, fcc Pt and O₂ molecules.", "Our list of phases has no other structure of this formula, so none was compared.", "Its gap is called direct or indirect in the zone of the magnetic cell, which is twice as large as the crystal's primitive cell and folds its bands.", "r²SCAN+rVV10 can choose the wrong magnetic order, or give one to a crystal that really has none."], "caution": "Some of these results are doubtful; see the notes after them.", "values": {"formation_energy_eV_per_atom": -1.058, "energy_above_hull_meV_per_atom": 42, "cohesive_energy_eV_per_atom": 4.21, "band_gap_eV": 0.63, "gap_is_direct": true, "least_direct_gap_eV": 0.63, "density_g_per_cm3": 6.28, "volume_Å3_per_atom": 23.81, "magnetic_order": "antiferromagnetic", "kind_of_order_is_decided_in_this_method": true, "net_moment_μB_per_formula_unit": 0.0, "formation_energy_with_spin_orbit_eV_per_atom": -1.069, "band_gap_with_spin_orbit_eV": 0.55, "dimensions_of_bonding": 3, "is_polar": false, "nearest_neighbours_Å": {"Pt–O": 1.96, "Cs–O": 2.98}, "neighbours": {"Cs": "6 O (2 at 2.98 and 4 at 3.15 Å)", "Pt": "4 O (2 at 1.96 and 2 at 1.97 Å) [PtO₄ square, angles 79 to 104°]", "O": "2 Pt at 1.96 and 1.97 Å (101° apart) and 3 Cs (1 at 2.98 and 2 at 3.15 Å)"}, "shortest_distances_of_other_pairs_Å": {"Pt–Pt": 3.03, "Cs–Pt": 3.5}, "lowest_mixture_of_other_formulas": [{"formula": "Cs4Pt3O6", "space_group": "Cm", "share_of_atoms": 0.812, "formation_energy_eV_per_atom": -1.2, "structure_is_by_analogy": true}, {"formula": "PtO2", "space_group": "Pnnm", "share_of_atoms": 0.188, "formation_energy_eV_per_atom": -0.671, "structure_is_from": "the Materials Project"}], "energy_above_that_mixture_meV_per_atom": 42}, "structure": {"cell": {"a": 5.104, "b": 12.312, "c": 6.063}, "sites": [["Cs", "4c", 0, 0.1915, 0.25], ["Pt", "4c", 0, 0.4971, 0.25], ["O", "8f", 0, 0.3982, 0.5056]], "relaxed_in": "r²SCAN+rVV10", "before_relaxation": {"source": "a calculated one from the Alexandria database", "space_group": "Cmcm", "cell": {"a": 5.523, "b": 12.246, "c": 6.168}, "sites": [["Cs", "4c", 0, 0.1855, 0.25], ["Pt", "4c", 0, 0.498, 0.25], ["O", "8f", 0, 0.3972, 0.5036]]}}, "notes_on_the_results": {"notes": ["Through its 4 O, Pt shares edges with 2 Pt. That count leaves out Cs.", "In its magnetic order, a distortion strains the crystal by up to 0.7% and shifts atoms by up to 0.01 Å, which is averaged out in the structure that is given. Before that averaging, Pt has 4 O (2 at 1.95, 1 at 1.98 and 1 at 1.99 Å).", "Where a spin is spread over several atoms, as here, the gap in r²SCAN+rVV10 was typically about half of HSE06's in our tests."], "on_the_method": {"known_error": "On compounds with a large volume per atom in our tests, it missed measured formation enthalpies by 0.06 eV per atom and volumes by 1.7% on average. Its competing phases and elements may have used any of our builds. Put on one zero, their energies agreed within 0.13 meV per atom in nine of ten, but about one magnetic run in fifty ended in another state."}}, "run_times": {"relaxation_and_ground_state": ["The learned potential PET-MAD, first guess at the structure, which DFT may not use (8 atoms): 14 s on 4 vCPUs (AMD EPYC).", "Our DFT code, r²SCAN+rVV10 single point, 10 runs (8 atoms): from 14 s (96 k-points, light settings) to 34 s (144 k-points, spin-polarised, light settings) on 4 vCPUs (Intel Xeon), summing to 4.2 min.", "Our DFT code, r²SCAN+rVV10 single point, 14 runs (spin-polarised): from 4 s (16 atoms, 48 k-points, light settings) to 27 s (16 atoms, 72 k-points, light settings) on 16 vCPUs, summing to 2.8 min.", "Our DFT code, r²SCAN+rVV10 relaxation, 16 runs: from 9 s (8 atoms, 216 k-points, 5 steps) to 59 s (16 atoms, 144 k-points, spin-polarised, 5 steps) on 16 vCPUs, summing to 8.1 min.", "Our DFT code, r²SCAN+rVV10 single point with band energies, 4 runs (16 atoms, spin-polarised): from 7 s (36 k-points, bands at 14 k-points) to 38 s (144 k-points, bands at 180 k-points) on 16 vCPUs (AMD EPYC), summing to 96 s.", "Our DFT code, r²SCAN+rVV10+SOC single point with band energies (16 atoms, 36 k-points, bands at 14 k-points): 30 s on 16 vCPUs (AMD EPYC).", "Together these used 3.8 vCPU-hours."]}}